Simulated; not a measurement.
{"title": "GeH(OH) leaving (*Ge)GeH₂(OH), on Ge(111), with one H on each top Ge atom", "sort": "elimination of a divalent product", "process": "chemical etching, by neutral molecules or atoms in a vacuum, with no ions, light or solvent", "equation": "(*Ge)GeH₂(OH) → *GeH + GeH(OH)(g)", "notation": "A star marks an atom that is bound to the rest of the solid, a dot a dangling bond, and (g) one molecule or atom in the gas.", "surface": "Ge(111), with one H on each top Ge atom. In place of one H, a further Ge atom with H, H and OH was bound to the surface.", "series": [{"series": "A surface atom hands back one end group and leaves with two (the surface: Ge(111), with one H on each top Ge atom; the site: 1; the atom's end groups: H₂(OH); the atom's bonds to the solid: 1; the added atom: Ge)", "what_changes": "the group that moves", "here": "H"}, {"series": "A surface atom hands back one end group and leaves with two (the surface: Ge(111), with one H on each top Ge atom; the site: 1; the atom's bonds to the solid: 1; the added atom: Ge; the group that moves: H)", "what_changes": "the atom's end groups", "here": "H₂(OH)"}], "method": {"slab": "The slab was cut from the bulk crystal, with 3 bilayers and an H-capped back. The lowest bilayer and its H are held. For this record DFT relaxed all but the 27 held atoms of the slab's 76 (Ge₅₅H₂₀O), in a periodic cell of 12.00 by 12.00 Å at 120° (1.25 nm²) that is 25 Å high. The cell's sides and the held atoms' places were set beforehand, with our DFT code, another plane-wave PAW code.", "dft": "Plane-wave PAW DFT in VASP 6.6.1, with a cutoff of 500 eV, a 2×2 mesh of k-points shifted from Γ by 0.5 and 0.5 of a step, Gaussian smearing of 0.01 eV and a dipole correction. Each gas is one molecule in a box, at the same cutoff. The PAW datasets are VASP's Ge_GW, Ge_d, H_GW and O_GW_new, whose projectors are applied in real space on slabs. Of an element's two, the one with the d shell as valence is for its atoms in the bonds that the search named, those that leave, those bound to N, O or F before the step, and a gas's. Structures were converged on r²SCAN+rVV10's own forces, to 0.045 eV/Å unless a doubt says otherwise, by our optimiser, in which a learned potential only chooses the next point. Each energy is then a single point from a fresh start, with its total moment held at a whole number. Where a closed shell on a slab had orbitals that polarise easily, or a narrow gap, a start with opposed moments was tried too, and a triplet if that won, if the gap was narrow or, in r²SCAN+rVV10, if one atom had filled and empty levels close together. A molecule with a small gap was tried at other total moments. Other methods began from r²SCAN+rVV10's moments, and on a slab kept an open shell's total. The lowest state is given, and that search can miss a lower one. The values in HSE06-D3(BJ), rev-vdW-DF2 and RPBE are such single points on r²SCAN+rVV10's structures, and not those methods' own minima or saddles. RPBE has no dispersion term, so can put a state that dispersion binds, as it does a large adsorbed molecule, far too high. Short launches in RPBE start each run, seed its spins, and print the charges of r²SCAN+rVV10's orbitals, which they then hold still. Their energies and forces, of which VASP can warn, aren't used. HSE06's exact exchange is on VASP's coarser grid (PRECFOCK = Fast), which by an estimate puts about 1% of such cases off by 0.02 to 0.05 eV, or over 10% of a small value.", "search": "Paths were searched with the potential PET-MAD (PET-MAD-S 1.6, learned from r²SCAN without spin), with D3(BJ) added. From 2 choices of reacting atoms it relaxed 144 poses with the bonds half made, tried to climb from 30 of them to saddles, and drove the bonds from 10 other starts, and found 28 paths, repeats included. 8 of the lowest paths were then tried in DFT. The record gives the lowest, preferring those without side reactions. Each saddle has a negative curvature in DFT, and was followed down on both sides. A lower path, or another reaction altogether, may exist. Beside those counts, a second search from 39 new starts, with another learned potential, offered DFT two further paths. The lowest product was also sought by a second search, from new starts.", "clusters": "A value “on a cluster” is the slab's in HSE06-D3(BJ), plus the named method's less HSE06-D3(BJ)'s on H12Ge5O, which is cut from each structure around the reacting atoms, with H on its 9 cut bonds. A gas is its own cluster. Those runs are PySCF's, all-electron and scalar-relativistic (X2C), with density fitting and no counterpoise correction. The functionals are in x2c-TZVPPall with added diffuse functions, and the VV10 and rVV10 terms are evaluated on densities that were converged without them. CCSD(T) is on restricted Hartree–Fock orbitals in x2c-TZVPPall, with a frozen core, and without the empty natural orbitals that MP2 and HSE06 hardly fill. MP2 adds those orbitals and the step to x2c-QZVPPall with diffuse functions, without extrapolating. Whatever the cluster leaves out, such as most of a molecule's binding by dispersion, stays the hybrid's. As a test of the cut, the change from r²SCAN+rVV10 to HSE06-D3(BJ) in the barrier differs by 0.04 eV between cluster and slab, or 2% of that value. In six steps of deposition, ωB97M-V's values on a cluster lay a mean 0.07 eV (6%) from its values on the whole slab in our DFT code, mostly binding more, and 0.19 eV (25%) for one adsorption.", "zero_point_terms": "They are harmonic, from the vibrations of 9 atoms at and around the reacting bonds, with all the others held. DFT's are from central differences of 0.03 Å, which soften the turning of an X–H, so that a free H₂'s or HF's reads up to about 200i cm⁻¹. "}, "known_errors": ["Against seven measured activation energies of eliminations from silanes, halodisilanes and germanes in the gas, r²SCAN+rVV10 with zero-point terms was off by 0.18 eV on average (8%), and missed our mark on the changes between like reactions (0.28 eV off, or about 100% of their mean size). On those molecules ωB97M-V (7%) and CCSD(T) (5%) met our marks. Taking SiF₂, SiCl₂, GeCl₂ or GeBr₂ out of a whole dimer on a perfect (100) terrace needed about twice the energy that their measured desorption temperatures imply (2.1 eV or 93% more, for an assumed prefactor of 10¹⁴ per second), which missed our mark, so a real face probably loses them by another route. These checks, and any counts of repeated searches, are from calculations in our DFT code, another code. The quickest 26 of 28 steps that were searched afresh in both codes had the same sort of outcome, though in one a search found only a part of the path. Their r²SCAN+rVV10 barriers and other energies differed by a mean 0.018 eV (under 2%), and by at most 0.05 eV but for two reaction energies (0.13 and 0.28 eV), whose searches probably found different products. The other 2 weren't compared.", "In a random 44 steps with a whole barrier, a harder search from another seed moved that by a mean 0.04 eV (3%), and lowered no highest saddle by over 0.05 eV, but in two it found only a barrier 0.3 or 0.5 eV (5 or 48%) higher. Of eight with a partial or stray path, it lowered one by 1.05 eV (75% of those barriers' mean). Of 11 with no barrier, it gave a saddle in one. ", "Energies are electronic ones, extrapolated to no smearing, with no zero-point, thermal or entropy terms and no spin–orbit coupling. They hold for this slab and coverage, and the slab's size wasn't varied for this case."], "reacting_bonds": {"mechanism_searched": "The reacting Ge atom hands H to the Ge atom below it, and leaves.", "site_and_mechanism": "directly", "bonds_to_form": ["Ge46–H73"], "bonds_to_break": ["Ge72–H73", "Ge72–Ge46"]}, "outcome": "One saddle was found on the path. After that the new bonds are made, but what leaves had to be dragged off, and fell back when it was let go, so the path's end is no minimum. The step's largest rise is from the surface before the step to the products apart.", "values": [{"quantity": "barrier", "definition": "The energy of the saddle less that of the surface before the step. The path itself starts 0.05 eV above the latter, and no barrier between those two was calculated.", "eV": {"r²SCAN+rVV10": 1.62, "CCSD(T) on a cluster": 1.81, "HSE06-D3(BJ)": 1.75, "rev-vdW-DF2": 1.44, "RPBE": 1.52, "ωB97M-V on a cluster": 1.9}, "agreement": "The slab's 3 methods with dispersion span 0.31 eV, or 19% of r²SCAN+rVV10's value.", "zero_point_term_to_add_eV": {"r²SCAN+rVV10": -0.08}}, {"quantity": "largest rise", "definition": "Each method's own largest rise from one state to a later one, between the reactants and the products, among the states that it calculated. In r²SCAN+rVV10 it's from the surface before the step to the products apart.", "eV": {"r²SCAN+rVV10": 1.66, "CCSD(T) on a cluster": 1.81, "HSE06-D3(BJ)": 1.75, "rev-vdW-DF2": 1.44, "RPBE": 1.52, "ωB97M-V on a cluster": 1.9}, "agreement": "The slab's 3 methods with dispersion span 0.31 eV, or 19% of r²SCAN+rVV10's value.", "zero_point_term_to_add_eV": {"r²SCAN+rVV10": -0.07}}, {"quantity": "reaction energy", "definition": "The energy of the products apart less that of the surface before the step. It's negative where the step releases energy. The surface after was relaxed from this path's end, and may not be in its lowest form.", "eV": {"r²SCAN+rVV10": 1.66, "CCSD(T) on a cluster": 1.62, "HSE06-D3(BJ)": 1.75, "rev-vdW-DF2": 1.41, "RPBE": 0.95, "ωB97M-V on a cluster": 1.52}, "agreement": "The slab's 3 methods with dispersion agree on the sign, and span 0.34 eV, or 20% of r²SCAN+rVV10's value. RPBE, without dispersion, has the same sign as r²SCAN+rVV10.", "zero_point_term_to_add_eV": {"r²SCAN+rVV10": -0.07}}], "rate_constants": {"about": "log₁₀ of rates in s⁻¹ over one saddle at one site, by harmonic transition-state theory. Each takes its method's energies, and r²SCAN+rVV10's quantum vibrations of the atoms that the zero-point terms cover, with those under 50 cm⁻¹ raised to that. The spread is that of the methods with dispersion. It isn't the whole error, since tunnelling, other paths, anharmonic motion and the other atoms' entropy are left out. None is given where a barrier is too low for the theory, or from a molecule that the method binds by under 3kT. They haven't been checked against measurements, and aren't rates of growth or etching.", "tables": [{"of": "From the surface before the step over the saddle.", "rates": [{"celsius": 25, "log10_per_second": {"r²SCAN+rVV10": -12.6, "CCSD(T) on a cluster": -15.8, "HSE06-D3(BJ)": -14.8, "rev-vdW-DF2": -9.7, "RPBE": -11.1, "ωB97M-V on a cluster": -17.3}, "spread_in_decades": 7.6}, {"celsius": 250, "log10_per_second": {"r²SCAN+rVV10": -1.1, "CCSD(T) on a cluster": -2.9, "HSE06-D3(BJ)": -2.3, "rev-vdW-DF2": 0.6, "RPBE": -0.2, "ωB97M-V on a cluster": -3.8}, "spread_in_decades": 4.4}, {"celsius": 600, "log10_per_second": {"r²SCAN+rVV10": 5.1, "CCSD(T) on a cluster": 4.0, "HSE06-D3(BJ)": 4.4, "rev-vdW-DF2": 6.1, "RPBE": 5.6, "ωB97M-V on a cluster": 3.5}, "spread_in_decades": 2.6}]}]}, "notes": ["Where two minima follow each other on the path, the saddle between them wasn't located. They can differ in conformation or in bonding.", "A separate search over sites and conformers found no product of this equation alone that lies more than 0.05 eV below this path's."], "states": {"about": "All of these are r²SCAN+rVV10's, unless a key names another method. An atom's number is its place in the cell, and a bonded neighbour is any atom within about 1.3 times the sum of the covalent radii, which at a saddle can be a mere contact. Energies count from the surface before the step, with any arriving gas far away. An imaginary wavenumber is from DFT's curvature along a direction that the optimiser's model gave, so its size is roughly a lower limit. Stiff vibrations are the harmonic ones above 1300 cm⁻¹, of the atoms around the reacting bonds alone. A slab's gap and edges are those of the whole thin slab at its k-points, surface states and underside included, so they aren't the material's own. Those points omit Γ, so they can overstate even the slab's gap, and serve only to compare states. Where a molecule has no bound empty level, its LUMO is a state of its box. The dipole is the whole cell's, and is positive where its positive end is on top. Bader's charges are left out where their basins were doubtful, and on a slab with covalent bonds between like atoms, where their signs can mislead. Hirshfeld's are on another scale, and are usually several times smaller. ", "in_order": [{"state": "the surface before the step", "is": "a minimum", "energy_eV": 0.0, "lengths_Å": {"Ge46–H73": 3.32, "Ge72–H73": 1.54, "Ge72–Ge46": 2.43}, "stiff_vibrations_per_cm": [2079, 2137, 3752], "bonded_neighbours_Å": {"Ge46": "Ge72 2.43, Ge40 2.44, Ge39 2.44, Ge37 2.44", "Ge72": "H74 1.53, H73 1.54, O75 1.79, Ge46 2.43", "H73": "Ge72 1.54"}, "hirshfeld_charges_e": {"Ge46": -0.01, "Ge72": 0.29, "H73": -0.06}, "gap_eV": {"r²SCAN+rVV10": 1.49, "HSE06-D3(BJ)": 1.82}, "band_edges_from_the_vacuum_eV": {"r²SCAN+rVV10": {"highest_filled": -4.89, "lowest_empty": -3.41}, "HSE06-D3(BJ)": {"highest_filled": -5.07, "lowest_empty": -3.25}}, "dipole_e_Å": -0.14}, {"state": "the path's start", "is": "a minimum", "energy_eV": 0.05, "lengths_Å": {"Ge46–H73": 3.36, "Ge72–H73": 1.54, "Ge72–Ge46": 2.42}}, {"state": "the saddle", "is": "a saddle", "energy_eV": 1.62, "lengths_Å": {"Ge46–H73": 2.48, "Ge72–H73": 1.54, "Ge72–Ge46": 2.71}, "angles_deg": {"Ge72–H73–Ge46": 81, "Ge72–Ge46–H73": 34}, "imaginary_wavenumber_per_cm": 610, "stiff_vibrations_per_cm": [2049, 2105, 3800], "bonded_neighbours_Å": {"Ge46": "Ge37 2.43, Ge40 2.44, Ge39 2.45, Ge72 2.71", "Ge72": "H74 1.53, H73 1.54, O75 1.81, Ge46 2.71", "H73": "Ge72 1.54"}, "hirshfeld_charges_e": {"Ge46": 0.03, "Ge72": 0.21, "H73": -0.03}, "gap_eV": {"r²SCAN+rVV10": 1.15, "HSE06-D3(BJ)": 1.52}, "dipole_e_Å": 0.21}, {"state": "intermediate 1", "is": "a minimum", "energy_eV": 1.07, "lengths_Å": {"Ge46–H73": 1.64, "Ge72–H73": 1.86, "Ge72–Ge46": 3.15}}, {"state": "the path's end", "is": "no minimum, but the point to which the atoms were dragged", "energy_eV": 1.48, "lengths_Å": {"Ge46–H73": 1.56, "Ge72–H73": 2.99, "Ge72–Ge46": 4.5}}, {"state": "the surface after the step", "is": "a minimum", "lengths_Å": {"Ge46–H73": 1.54}, "stiff_vibrations_per_cm": [2043], "bonded_neighbours_Å": {"Ge46": "H73 1.54, Ge39 2.44, Ge40 2.44, Ge37 2.44", "H73": "Ge46 1.54"}, "hirshfeld_charges_e": {"Ge46": 0.05, "H73": -0.06}, "gap_eV": {"r²SCAN+rVV10": 1.49, "HSE06-D3(BJ)": 1.82}, "band_edges_from_the_vacuum_eV": {"r²SCAN+rVV10": {"highest_filled": -4.69, "lowest_empty": -3.2}, "HSE06-D3(BJ)": {"highest_filled": -4.87, "lowest_empty": -3.06}}, "dipole_e_Å": 0.0}, {"state": "the leaving gas", "is": "a molecule of GeH₂O", "stiff_vibrations_per_cm": [1876, 3800], "bonded_neighbours_Å": {"Ge72": "H74 1.59, O75 1.79"}, "hirshfeld_charges_e": {"Ge72": 0.29}, "homo_lumo_gap_eV": {"r²SCAN+rVV10": 2.97, "HSE06-D3(BJ)": 3.74}}]}, "structures": {"about": "Positions in Å of the reacting groups and the atoms that hold them, with the vacuum along +z. The minima and saddles are r²SCAN+rVV10's. The slab is periodic in its plane, so two bonded atoms may be printed a cell apart.", "the path's start": "Ge37 2.00 8.09 14.05; Ge39 4.01 4.61 14.06; Ge40 6.00 8.08 14.06; Ge46 3.99 6.93 14.83; Ge72 4.11 6.88 17.25; H73 4.32 8.24 17.91; H74 2.94 6.15 17.93; O75 5.60 5.89 17.49; H76 6.05 6.11 18.32", "the saddle": "Ge37 2.00 8.09 14.04; Ge39 4.01 4.63 14.08; Ge40 6.00 8.07 14.07; Ge46 3.98 6.94 14.87; Ge72 4.07 6.89 17.58; H73 4.20 8.29 16.94; H74 2.91 6.03 17.07; O75 5.61 5.96 17.42; H76 6.11 6.01 18.24", "the surface after the step": "Ge37 2.01 8.08 14.06; Ge39 4.00 4.62 14.06; Ge40 6.00 8.08 14.06; Ge46 4.01 6.92 14.84; H73 4.01 6.93 16.38"}, "run_times": ["relaxations with the learned potential PET-MAD and D3(BJ) (76 atoms): 77 s on 8 vCPUs (AMD EPYC).", "search for the step's paths with the learned potential PET-MAD and D3(BJ) (76 atoms): 2,657 s on 16 vCPUs (AMD EPYC).", "starts for a second search with the learned potential PET-MAD and D3(BJ) (76 atoms): 383 s on 8 vCPUs (AMD EPYC).", "searches for saddles and their ends with a learned potential, and not DFT (76 atoms): 40 s on one shared H100.", "single points on a second search's paths with the learned potential PET-MAD and D3(BJ) (76 atoms): 67 s on 4 vCPUs (AMD EPYC).", "search for the lowest product with the learned potential PET-MAD and D3(BJ) (76 atoms): 157 s on 16 vCPUs (AMD EPYC).", "first guesses at the step's saddles with the learned potential PET-MAD and D3(BJ) (76 atoms): 248 s on 16 vCPUs (Intel Xeon).", "relaxations with a learned potential, and not DFT (72 atoms): 6 s on one shared H100.", "checks of the proposed structures with the learned potential PET-MAD and D3(BJ) (76 atoms): 43 s on 8 vCPUs (AMD EPYC).", "single points of a molecule or a capped cluster in HSE06-D3(BJ), ωB97M-V, r²SCAN+rVV10, in a triple-zeta basis, in PySCF, 4 runs (4 to 18 atoms): 16 to 195 s each on 8 vCPUs (AMD EPYC, Intel Xeon).", "CCSD(T) of a molecule or a capped cluster in a triple-zeta basis, with MP2 in a quadruple-zeta one, in PySCF, 3 runs (14 to 18 atoms): 260 to 2,405 s each on 16 vCPUs (AMD EPYC).", "CCSD(T) of a molecule or a capped cluster in a triple-zeta basis, with MP2 in a quadruple-zeta one, in PySCF (4 atoms): 14 s on 8 vCPUs (AMD EPYC)."]}